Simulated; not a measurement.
{"formula": "LiSbO2", "space_group": "P2_1/c", "property": "orbital make-up of the electronic states", "method": {"name": "r²SCAN+rVV10, with Löwdin's projections of the states", "program": "our DFT code", "known_error": "In our tests on 61 crystals, our DFT code and VASP agreed within 0.05 eV on a centre and 1 point on a share nine times in ten, but another choice of orbitals often changes a share by 10 to 60% of itself, and typically moves a centre by 0.1 eV, or by 0.3 for an early metal's d and 0.7 for a metal's p."}, "notes": ["Our DFT code projects the states on free atoms' orbitals, made orthogonal by Löwdin's method, and our own script averages over energy, so counts and shares are approximate.", "A shell's centre is the mean energy of the middle 80% of its filled states, over all its element's atoms, and its marks are the means around their 10% and 90% points. Its count includes its share of the bonds, so a formally empty shell has one too.", "What a shell has below the lowest energy that is counted, as in the 2s bands of N, O and F, is left out, so its count can be short.", "Energies are from the valence-band top, and states are counted down to −12 eV, or −17 for Sb 5s. A shell may have gaps between its marks, so its centre is a mean and needn't be a level. Weight in a distant band can pull a mark far out, and the centre too.", "The shares of the highest filled and the lowest empty state are means over any states that are degenerate with them. Those within 0.3 eV can differ, since a flatter band nearby can outweigh that state.", "The rest of the states lies in shells that aren't named, such as most elements' outer s, or in no orbital, as between the atoms. Most metals' empty p shells aren't projected on, so their neighbours' counts and shares take in part of that weight.", "These states are calculated without spin–orbit coupling, which would split Sb 5p.", "The remaining notes are on the crystal's structure and ground state.", "The gap in r²SCAN+rVV10 is typically 20 to 30% too narrow, by our tests."], "caution": "The crystal's structure or ground state is in some doubt; see the notes after the results.", "values": {"filled_shells": {"Sb 5s": {"electrons_per_atom": 1.4, "centre_eV": -5.82, "lower_mark_eV": -8.3, "upper_mark_eV": -0.3}, "Sb 5p": {"electrons_per_atom": 1.7, "centre_eV": -2.87, "lower_mark_eV": -5.1, "upper_mark_eV": -0.4}, "O 2p": {"electrons_per_atom": 5.1, "centre_eV": -2.23, "lower_mark_eV": -5.4, "upper_mark_eV": -0.5}}, "shares_within_0.3_eV_of_the_valence_band_top_percent": {"O 2p": 63, "Sb 5s": 18, "Sb 5p": 15, "the rest": 4}, "shares_within_0.3_eV_of_the_conduction_band_bottom_percent": {"Sb 5p": 61, "O 2p": 21, "Sb 5s": 2, "the rest": 16}, "shares_of_the_highest_filled_state_percent": {"O 2p": 65, "Sb 5s": 20, "Sb 5p": 11, "the rest": 4}, "shares_of_the_lowest_empty_state_percent": {"Sb 5p": 62, "O 2p": 20, "Sb 5s": 2, "the rest": 16}}, "structure": {"cell": {"a": 4.866, "b": 17.654, "c": 5.507, "beta": 90.03}, "sites": [["Li", "4e", 0.2293, 0.2131, 0.4325], ["Li", "4e", 0.2705, 0.7132, 0.4057], ["Sb", "4e", 0.2482, 0.5981, 0.9536], ["Sb", "4e", 0.252, 0.0983, -0.0199], ["O", "4e", 0.1423, 0.6181, 0.607], ["O", "4e", 0.1677, 0.6963, 0.0708], ["O", "4e", 0.3324, 0.1964, 0.0976], ["O", "4e", 0.3576, 0.118, 0.6336]], "relaxed_in": "r²SCAN+rVV10", "starting_structure": "a calculated one from the Materials Project"}, "ground_state": {"method": "r²SCAN+rVV10", "program": "our DFT code", "energy_above_hull_meV_per_atom": 7, "magnetic_order": "none"}, "notes_on_the_results": {"notes": ["The remaining notes are on the crystal's structure and ground state.", "Learned potentials relaxed some other structures of this formula and put them higher, and DFT didn't calculate them, so one may still be lower."]}, "run_times": {"this_property": ["Our DFT code, r²SCAN+rVV10 single point with density of states (32 atoms, 75 k-points, 480-point k-mesh for the density of states): 93 s on 16 vCPUs (AMD EPYC)."]}}